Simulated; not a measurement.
{"property": "XPS core-level shifts at a defect", "host": "α-Al₂O₃", "formula": "Al2O3", "space_group": "R-3c", "defect": "an interstitial Ru", "symbol": "Ru_i(-2)", "charge": -2, "series": ["Core-level shifts of Ru in α-Al₂O₃", "Core-level shifts of the host's atoms around an interstitial guest in α-Al₂O₃"], "method": "Every value is calculated by DFT, and not measured, in the plane-wave PAW program VASP 6.6.1. The cell has 190 sites, on a lattice from r²SCAN in our DFT code, with one mean-value k-point, a cutoff of 410 eV and the PAW files Al_GW, O and Ru_pv. The start is the lowest state of this charge in an earlier search of many sites, shapes and spins, in r²SCAN and HSE06. Its relaxation is in the meta-GGA r²SCAN, as a closed shell. That state's bonds, charges and core levels are used to choose at most three atoms, within 5.5 Å of the defect. On that structure, r²SCAN, the screened hybrid HSE06 and the GGA PBEsol give each one's binding energy as the difference of two total energies (ΔSCF), without and with a whole core hole. Its electron leaves the cell, the valence electrons relax, and the atoms and the other core electrons are held. The hole has no spin, and there is no spin–orbit coupling. Such an energy holds a constant of the PAW file, so only its shift is given, from a reference in the same supercell. Our own code aligns each cell with the perfect one by its far atoms' core levels, and takes out the potential of a charged defect's images, as Kumagai and Oba's point charges (Phys. Rev. B 89, 195205) in the crystal's calculated static permittivity. Bader charges are from critic2, with the smooth valence density summed in the whole density's basins, so they can differ from all-electron ones. The warm-ups start from neutral atoms' density, which in a charged cell draws a harmless warning from VASP's mixer (BRMIX).", "definitions": "A positive shift is to a higher binding energy. It's that between two peaks of one sample, with one Fermi level, in the limit of few defects. A defect that moves the Fermi level also moves all the peaks together, which isn't counted. A charged defect's own potential is counted, with no screening by free carriers or by a nearby defect of the other sign. The initial-state part is from the Kohn–Sham core level in the ground state, and the screening part is the rest, which is negative where the electrons screen the hole better than at the reference. The final state is the one that an SCF with a closed shell reached, and there are no satellites, widths or intensities. Few atoms lie beside a dilute defect, so a shift doesn't show that its peak could be seen. A small v is a vacancy.", "lab_check": "This method missed its lab check, whose mark was a mean miss of 25%. On 36 shifts of a host's atom with one or two known bonds changed, r²SCAN's mean miss was 0.63 eV, or 56% of the measured shifts' mean size (59% in HSE06 and 52% in PBEsol). Of the 34 that were measured at 0.3 eV or more, it gave 33 the right sign and 1 almost no shift, but it gave the smaller shift of Si–H in silicon the wrong sign. All are lines of O, C, Si, Ge or As, so no metal's line was checked, and none was measured at a lone defect in a bulk crystal. They are of the same bond at a surface, at an interface or in a film, where its strain, screening and charge differ. Our shift was too large in 13 of the 14 where our defect was charged (mostly O–H), and too small in 15 of the 22 where it was neutral. On 6 shifts between two forms of a guest, mostly in heavily doped or implanted samples, r²SCAN's mean miss was 2.55 eV (89%), with every sign right. Most of that miss is from two shifts in SiO₂ between forms of opposite charge, which it made about 2.5 times too large.", "known_error": "In our tests in r²SCAN, a cell about twice as large moved 35 shifts at 16 charged defects by a mean 0.02 eV (1.5% of their mean size) and at most 0.08, and 12 shifts at 6 neutral ones by a mean 0.04 eV (6%) and at most 0.15, at a deep defect in silicon. A cutoff of 600 eV with harder PAW files for the light elements moved 20 shifts by a mean 0.01 eV (0.7%). Like atoms' core levels in the perfect cells differ by up to 0.04 eV, and mostly by under 0.01, so a shift of under 0.1 eV means little. Searching 47 defects again, with three times the random moves, found a state that was over 0.1 eV lower at 5 of their 154 stable charges (3%), all in oxides.", "notes": ["In our tests on a few gas molecules, the frozen core of this PAW file for Al put two Al 2p shifts a mean 0.15 eV (12%) off all-electron ΔSCF's in PySCF."], "lines": [{"line": "Ru 3d", "atom": "Ru1", "which": "the defect's own Ru", "neighbours_in_r²SCAN": "4 O at 2.03 to 2.62 Å and 5 Al at 2.18 to 2.62 Å", "Bader_charge_in_r²SCAN_e": -1.41, "against": "the line of Ru_Al(-1) in the same crystal", "shift_eV": {"r²SCAN": -3.62, "HSE06": -3.98, "PBEsol": -3.25}, "agreement_between_methods": "The three methods agree on the sign. They span 0.73 eV, or 20% of their mean size.", "parts_in_r²SCAN_eV": {"initial_state": -2.77, "screening": -0.85}, "alignment_and_images_included_in_r²SCAN_eV": -0.2, "reference_sites_in_r²SCAN": [{"neighbours": "6 O at 2.07 to 2.08 Å and 1 Al at 2.56 Å", "Bader_charge_e": 1.01}]}, {"line": "O 1s", "atom": "O2", "which": "part of the defect itself, on no site of O's own or sharing one", "neighbours_in_r²SCAN": "4 Al at 1.80 to 2.33 Å, 1 Ru at 2.03 Å and 2 O at 2.20 to 2.28 Å", "Bader_charge_in_r²SCAN_e": -1.55, "against": "the line of O in the perfect crystal", "shift_eV": {"r²SCAN": -2.47, "HSE06": -2.42, "PBEsol": -2.27}, "agreement_between_methods": "The three methods agree on the sign. They span 0.20 eV, or 8% of their mean size.", "parts_in_r²SCAN_eV": {"initial_state": -2.06, "screening": -0.41}, "alignment_and_images_included_in_r²SCAN_eV": -0.5, "reference_sites_in_r²SCAN": [{"neighbours": "4 Al at 1.86 to 1.97 Å", "Bader_charge_e": -1.67}]}, {"line": "Al 2p", "atom": "Al7", "which": "the Al whose bonds the defect changes most, or one of several such, which is on or near a site of its own, 2.2 Å from the nearest part of the defect", "neighbours_in_r²SCAN": "4 O at 1.78 to 2.32 Å and 1 Ru at 2.18 Å", "Bader_charge_in_r²SCAN_e": 2.38, "against": "the line of Al in the perfect crystal", "shift_eV": {"r²SCAN": -2.5, "HSE06": -2.47, "PBEsol": -2.31}, "agreement_between_methods": "The three methods agree on the sign. They span 0.19 eV, or 8% of their mean size.", "parts_in_r²SCAN_eV": {"initial_state": -1.97, "screening": -0.53}, "alignment_and_images_included_in_r²SCAN_eV": -0.48, "reference_sites_in_r²SCAN": [{"neighbours": "6 O at 1.86 to 1.97 Å", "Bader_charge_e": 2.51}]}], "structure_in_r²SCAN": {"shape": "One Ru lies 0.94 Å from a 4-fold site of O, with 4 O at 2.03 to 2.62 Å and 5 Al at 2.18 to 2.62 Å. One O lies between the sites, with 4 Al at 1.80 to 2.33 Å, 1 Ru at 2.03 Å and 2 O at 2.20 to 2.28 Å. Those two atoms are 2.03 Å apart.", "largest_force_eV_per_Å": 0.03, "triplet_above_the_closed_shell_at_this_structure_and_k_point_eV": 2.79, "nearest_and_most_shifted_atoms": {"columns": "atom, x, y and z (Å from the defect's middle), Bader charge (e), and initial-state shift (eV; Al 2p, O 1s and Ru 3d) from its own site in the perfect crystal, or for one of the defect's own atoms from its reference", "rows": ["Ru1 0.108 0.614 0.802 -1.41 -2.77", "O2 -0.107 -0.614 -0.802 -1.55 -2.06", "Al3 -0.624 -1.506 0.673 +2.41 -1.71", "Al4 -0.422 -1.107 -2.544 +2.51 -0.44", "Al5 1.746 0.218 -1.059 +2.47 -0.89", "O6 1.081 1.707 2.340 -1.62 -0.69", "Al7 1.981 -0.251 1.491 +2.38 -1.97", "Al8 -0.603 1.650 -1.001 +2.43 -1.40", "O9 1.351 -1.464 -2.215 -1.66 -1.36", "O10 -1.473 0.421 -2.306 -1.67 -1.08", "O11 -1.439 0.037 2.508 -1.64 -1.24", "O12 -2.342 -1.202 0.104 -1.68 -0.71", "O13 0.286 -2.930 0.079 -1.68 -0.56", "O14 -2.265 1.409 0.027 -1.67 -0.64", "Al15 -0.568 1.518 3.167 +2.50 -0.83", "O16 0.211 3.139 0.019 -1.68 -0.86", "O17 1.047 -1.402 2.470 -1.66 -1.43", "O18 2.780 1.462 0.015 -1.67 -1.68"]}, "references": {"Ru_Al(-1)": "One Ru lies on a 6-fold site of Al, with 6 O at 2.07 to 2.08 Å and 1 Al at 2.56 Å."}, "primitive_cell_Å": ["-4.7596 0.0000 0.0000", "2.3798 -4.1219 0.0000", "-2.3798 1.3740 4.3321"], "supercell_matrix": [[-2, -3, -1], [0, 2, -1], [3, 0, -1]], "nearest_image_Å": 12.7}, "run_times": ["r²SCAN relaxation in VASP, with core levels and a triplet's single point, 2 runs (190 to 191 atoms): 990 to 1,168 s each on 16 vCPUs (AMD EPYC).", "r²SCAN relaxation of the perfect cell in VASP, with core levels and Bader charges (190 atoms): 284 s on 16 vCPUs (AMD EPYC).", "r²SCAN single point in VASP, and its Bader charges in critic2, 3 runs (190 to 191 atoms): 176 to 294 s each on 16 vCPUs (AMD EPYC, Intel Xeon).", "r²SCAN single points without a core hole and with each, in VASP, from a semilocal warm-up, 4 runs (190 to 191 atoms): 305 to 668 s each on 16 vCPUs (AMD EPYC).", "HSE06 single point without a core hole, in VASP, from a semilocal warm-up, 3 runs (190 to 191 atoms): 678 to 1,105 s each on 16 vCPUs (AMD EPYC, Intel Xeon).", "HSE06 single point with a core hole, in VASP, from a semilocal warm-up, 6 runs (190 to 191 atoms): 941 to 1,334 s each on 16 vCPUs (AMD EPYC, Intel Xeon).", "PBEsol single points without a core hole and with each, in VASP, from a semilocal warm-up, 4 runs (190 to 191 atoms): 177 to 533 s each on 16 vCPUs (AMD EPYC).", "PBEsol single point without a core hole, in VASP, from a semilocal warm-up (190 atoms): 63 s on 16 vCPUs (Intel Xeon)."]}